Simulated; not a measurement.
{"formula": "Ca2TiPd3Sb4", "space_group": "P-4m2", "property": "relaxed structure and formation energy", "method": {"name": "r²SCAN", "program": "our DFT code", "known_error": "On compounds other than oxides and halides in our tests, it missed measured formation enthalpies by 0.06 eV per atom and volumes by 1.6% on average. Its competing phases and elements may have used any of our builds. Put on one zero, their energies agreed within 0.13 meV per atom in nine of ten, but about one magnetic run in fifty ended in another state."}, "notes": ["A learned potential took the relaxation's first steps, and DFT finished it. No distortion of lower symmetry was looked for, except any that an order of spins or orbitals brings, so the crystal may be unstable against one.", "The values with spin–orbit coupling rest on a further run, with no atom moved and the spins started along c. All the others leave it out.", "The hull is built from a list of measured and predicted phases of these elements, in the same method. Most of those were relaxed by a learned potential and then loosely by DFT, which in a few left the potential's cell as it was.", "In our tests the cohesive energies of 22 transition metals missed by 0.4 eV per atom on average, and a compound carries its elements' errors in proportion.", "The states at the Fermi level are averaged over about 0.1 eV.", "A label such as Pd1 counts that element's sites, in the structure's order.", "Our list of phases has no other structure of this formula, so none was compared.", "r²SCAN can give a metal moments that are too large, or that the real one lacks, and can choose the wrong order."], "caution": "Some of these results are doubtful; see the notes after them.", "structure": {"cell": {"a": 4.444, "c": 11.601}, "sites": [["Ca", "2g", 0, 0.5, 0.2549], ["Ti", "1a", 0, 0, 0], ["Pd", "1b", 0.5, 0.5, 0], ["Pd", "2g", 0, 0.5, 0.6369], ["Sb", "1c", 0.5, 0.5, 0.5], ["Sb", "1d", 0, 0, 0.5], ["Sb", "2g", 0, 0.5, 0.863]], "relaxed_in": "r²SCAN", "before_relaxation": {"source": "a calculated one from the Alexandria database", "space_group": "P-4m2", "cell": {"a": 4.46, "c": 11.711}, "sites": [["Ca", "2g", 0, 0.5, 0.2543], ["Ti", "1a", 0, 0, 0], ["Pd", "1b", 0.5, 0.5, 0], ["Pd", "2g", 0, 0.5, 0.6395], ["Sb", "1c", 0.5, 0.5, 0.5], ["Sb", "1d", 0, 0, 0.5], ["Sb", "2g", 0, 0.5, 0.8639]]}}, "values": {"formation_energy_eV_per_atom": -0.758, "energy_above_hull_meV_per_atom": 69, "cohesive_energy_eV_per_atom": 3.89, "band_gap_eV": 0.0, "states_at_fermi_level_per_eV_per_atom": 0.28, "unenhanced_sommerfeld_coefficient_mJ_per_K2_per_mol_of_atoms": 0.67, "density_g_per_cm3": 6.77, "volume_Å3_per_atom": 22.91, "magnetic_order": "antiferromagnetic", "kind_of_order_is_decided_in_this_method": false, "net_moment_μB_per_formula_unit": 0.0, "formation_energy_with_spin_orbit_eV_per_atom": -0.754, "band_gap_with_spin_orbit_eV": 0.0, "states_at_fermi_level_with_spin_orbit_per_eV_per_atom": 0.28, "dimensions_of_bonding": 3, "is_polar": false, "nearest_neighbours_Å": {"Pd–Sb": 2.62, "Ti–Sb": 2.73, "Ca–Pd": 3.38}, "neighbours": {"Ca": "6 Pd (4 at 3.38 and 2 at 3.70 Å), 8 Sb (4 at 3.43 and 4 at 3.61 Å) and 2 Ti at 3.70 Å", "Ti": "4 Sb at 2.73 Å, 4 Pd at 3.14 Å and 4 Ca at 3.70 Å", "Pd1": "4 Sb at 2.73 Å, 4 Ti at 3.14 Å and 4 Ca at 3.70 Å", "Pd2": "5 Sb (1 at 2.62 and 4 at 2.73 Å) and 4 Ca at 3.38 Å", "Sb1 and Sb2": "4 Pd at 2.73 Å, 4 Sb at 3.14 Å and 4 Ca at 3.61 Å [distorted cuboctahedron]", "Sb3": "3 Pd (1 at 2.62 and 2 at 2.73 Å), 2 Ti at 2.73 Å and 4 Ca at 3.43 Å"}, "lowest_mixture_of_other_formulas": [{"formula": "CaPdSb", "space_group": "Pnma", "share_of_atoms": 0.4, "formation_energy_eV_per_atom": -1.014, "structure_is_from": "the Materials Project"}, {"formula": "Ti3Pd4Sb4", "space_group": "I-42m", "share_of_atoms": 0.367, "formation_energy_eV_per_atom": -0.656, "structure_is_from": "OQMD"}, {"formula": "CaSb", "space_group": "P-62m", "share_of_atoms": 0.133, "formation_energy_eV_per_atom": -1.098, "structure_is_by_analogy": true}, {"formula": "PdSb2", "space_group": "Pa-3", "share_of_atoms": 0.1, "formation_energy_eV_per_atom": -0.344, "structure_is_from": "the Materials Project"}], "energy_above_that_mixture_meV_per_atom": 69}, "repeats": [{"of": "relaxation and ground state", "report": ["VASP relaxed Ca₂TiPd₃Sb₄ again in r²SCAN, from our DFT code's structure but with its own starting spins, with VASP's own PAW files and energies of the elements. Our DFT code's values are in brackets.", "It has space group P-4m2, with a = 4.444 Å (4.444 Å), c = 11.617 Å (11.601 Å), and no atom shifted by more than 0.011 Å within the cell.", "Formation energy: −0.753 eV per atom (−0.758).", "Volume: 22.94 Å³ per atom (22.91).", "Gap: 0.00 eV (0.00).", "Net moment: 0.57 μB per formula unit (0.00).", "Largest site moment: 0.56 μB (0.53).", "Magnetism: undecided, since the lowest states are too close to rank with confidence. The results here are for one of them, which is ferromagnetic, with a net moment of 0.57 μB per formula unit (μ₀M = 0.029 T). The moments within atomic spheres, whose radii are about 0.4 of each atom's shortest bond and so grow with it, are Ti 0.56, Sb3 −0.03 μB.", "This is the lowest state found from seven collinear starts (one more did not converge). On the structure relaxed from parallel spins, rougher runs with fewer k-points give the states these energies in meV per Ti, by the share of Ti–Ti pairs that are opposed: all at 11.62 Å, −1.9; parallel, 0; no moments, +26. With each relaxed and with the full k-points, none of them lies lower."], "run_times": {"this_calculation": ["The learned potential PET-OMat, finite-difference Hessian to precondition DFT's relaxation (10 atoms): 14 s on 4 vCPUs (AMD EPYC)."]}}], "notes_on_the_results": {"notes": ["The formation energy is relative to fcc Ca, ω-Ti (lower in r²SCAN than its usual form), fcc Pd (ferromagnetic in r²SCAN, unlike the real metal; the moments lower that metal by about 10 meV per Pd atom) and rhombohedral Sb.", "The magnetic order is undecided, since the lowest states are too close to rank with confidence.", "Its electrons could fill whole bands, but these overlap the next by at least 0.84 eV."]}, "run_times": {"relaxation_and_ground_state": ["The learned potential PET-MAD, first guess at the structure, which DFT may not use (10 atoms): 15 s on 4 vCPUs (AMD EPYC).", "Our DFT code, r²SCAN single point, 5 runs (10 atoms): from 16 s (36 k-points, spin-polarised) to 41 s (256 k-points, spin-polarised, light settings) on 4 vCPUs (AMD EPYC), summing to 2.5 min.", "Our DFT code, r²SCAN single point, 5 runs (spin-polarised): from 19 s (10 atoms, 384 k-points) to 85 s (40 atoms, 64 k-points, light settings) on 16 vCPUs (AMD EPYC), summing to 3.2 min.", "Our DFT code, r²SCAN relaxation (10 atoms, 196 k-points, spin-polarised, 5 steps): 25 s on 16 vCPUs (AMD EPYC).", "Our DFT code, r²SCAN single point, 4 runs (20 atoms, spin-polarised, light settings): from 1.9 min (128 k-points) to 2.7 min (100 k-points) on 16 vCPUs (AMD EPYC), summing to 8.9 min.", "Our DFT code, r²SCAN single point with band energies (20 atoms, 256 k-points, bands at 75 k-points, spin-polarised): 81 s on 16 vCPUs (AMD EPYC).", "Our DFT code, r²SCAN single point with density of states (20 atoms, 50 k-points, 400-point k-mesh for the density of states, spin-polarised): 48 s on 16 vCPUs (AMD EPYC).", "Our DFT code, r²SCAN+SOC single point with density of states (20 atoms, 50 k-points, 400-point k-mesh for the density of states): 2.3 min on 16 vCPUs (AMD EPYC).", "Together these used 4.7 vCPU-hours."]}}